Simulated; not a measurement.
{"defect": "a vacancy of N", "passivant": "2 H", "place": "1.2 Å into the amorphous Si₃N₄ from interface 1, the metal face, (0001), of Al₀.₂₅Ga₀.₇₅N under Si₃N₄", "stack": "Si₃N₄ on the polar faces of Al₀.₂₅Ga₀.₇₅N", "series": ["the passivants of one N vacancy (at N253, a vacancy of N) in a stack of Si₃N₄ on the polar faces of Al₀.₂₅Ga₀.₇₅N, by the passivant", "2 H at the N vacancy of amorphous Si₃N₄ in a stack of Si₃N₄ on the polar faces of Al₀.₂₅Ga₀.₇₅N, by its depth at interface 1, the metal face, (0001), of Al₀.₂₅Ga₀.₇₅N under Si₃N₄", "2 H, at the vacancy that N253 leaves in a stack of Si₃N₄ on the polar faces of Al₀.₂₅Ga₀.₇₅N, and in stacks of the same bonding, by the channel's share of Al"], "model": "The clean cell has 292 atoms and is 11.5 × 11.5 Å in the plane. It repeats 12 Å of Al₀.₂₅Ga₀.₇₅N and 11 Å of amorphous Si₃N₄, with no vacuum. In the plane the Al₀.₂₅Ga₀.₇₅N has r²SCAN's lattice constant of GaN (a = 3.184 Å). About a quarter of each plane's cations are Al, at random, but its band edges are an ordered alloy's. The film is one small network of about 3.0 g/cm³, which stands in for the glass. 10% of its atoms are H, which its band edges and permittivity leave out. Interface 1 has ten Ga–N and three Al–N bonds to the film. Interface 2 has seven N–Si bonds to the film, with three threefold N atoms left unbonded to it. Both faces' bonding was chosen by counting electrons, to fill every bond and to offset the crystal's polarisation. In r²SCAN the highest filled level, which lies mostly on N in the film, is 0.5 eV over the channel's valence edge. The cell has one twofold N atom, five fourfold N atoms and one fivefold Si atom. The cell has the bonds of a model of Si₃N₄ on the polar faces of GaN. That is one of 48 networks that were annealed by switching bonds under a model of springs, with 21 H atoms on chosen sorts of site. The learned potential PET-MAD relaxed the lowest, and r²SCAN chose among eight for a low energy, a clean gap, a small field in the channel and a usual density. The cell was aged until 47 anneals and pushes with PET-MAD proposed nothing that r²SCAN put 0.01 eV lower. r²SCAN then relaxed its atoms and its period. A real interface has many local structures, and this is only one.", "method": "Plane-wave PAW DFT in our DFT code, with waves that fade out about a cutoff of 510 eV and end at 561, the one k-point (¼, ¼, ¼) and 0.01 eV of Gaussian smearing. The meta-GGA r²SCAN and the screened hybrid HSE06 each relaxed all the atoms, at a fixed lattice. The learned potential PET-MAD, which knows no charge, relaxed 72 starts of the bare defect and 56 with the passivant, and proposed their forms. Rough neutral single points, and then the relaxed states' orbitals, suggested which charges could be stable with the Fermi level between about 0.0 and 5.1 eV on HSE06's scale below. No charge past ±4 was tried, nor past ±2 in a cell that differs from the clean one only by an O atom or an added H. This case is an exception, as its search went on to +5. r²SCAN relaxed the likeliest forms, and any that were built by rule, with the charge +3, +2, +1, 0, −1, −2, −3 or −4 when bare and +5, +3, +2, +1, 0 or −1 with the passivant. In each charge that the bare defect or the passivated one held, it also relaxed any new form among the lowest two that another learned potential found from those forms and 32 or more distortions. For the bare and the passivated defect that search had two rounds, whose starts and forms are counted together, repeats included. The second had more and other distortions, and handed up to twice as many forms to r²SCAN. A state of the lone interstitial had counted only by a dangling bond that the defect had made further out, so its charge and those beside it then had two more rounds of the search from distortions. HSE06 relaxed the lowest of them, and further starts. Each charge's lowest state was then solved again with a free spin and a search for lower electronic states. A charge counts only if it stays at the defect, and its periodic images are removed by this study's own solution of Komsa and Pasquarello's model for layered dielectrics. The single points are only of the charges that HSE06 holds. So small a cell can't show a shallow level. A layer's band edges are calculated apart, in the same functional on a k-mesh, and lined up by the potential at its inner atoms. They are the bulk material's, and lack a thin layer's confinement, though a monolayer's are those of the lone sheet. A crystal's have r²SCAN's shift from spin–orbit coupling, which nothing else has, and a glass's lie in the tails of its bands. No energy has vibrations or temperature.", "known_errors": "Against 10 measured activation energies of H₂'s reaction with dangling bonds and of the H's loss, with zero-point terms, HSE06 was 0.35 eV off on average (16% of their size). That missed our marks, but beat predicting no change between like cases. The others' mean misses were: HISS 0.36 eV (17%), r²SCAN 0.39 eV (18%). At the Si and Ge of a channel, its barriers counted from H₂ in the gas were on average 0.33 eV too low (21%), and its energies to free an H atom 0.48 eV too high (18%). Some of the measured barriers count from H₂ dissolved in the oxide, which could move that first error by 0.1 eV (6%) either way. Those are all in Si, SiGe, SiC or SiO₂, and no other material's, passivant's or step's energy was checked. r²SCAN's anharmonic X–H stretches were on average 2.6% from 12 measured ones, some of them on free surfaces. That failed our check, as it did no better between like cases than predicting no change. Against 10 measured levels of dangling bonds at Si and SiC under SiO₂, HSE06 was 0.58 eV off on average (28% of the gap). That failed our check, as it did no better between like cases than predicting no change. On Si its +1/0 levels were on average 0.31 eV too low (28%), and its 0/−1 levels 0.13 eV too high (12%). On SiC those of a C adatom over a second-layer C, which may not be the measured centre, were 2.01 eV too high (62%). On the hollow site, which was tried afterwards, its +1/0 level was 0.43 eV too low (13%), and its 0/−1 level 0.92 eV too high (28%). Against 46 measured levels of main-group defects in bulk crystals, placed in the middle of such stacks' channels, HSE06 gave a value for 43, and was 0.13 eV off on average (7% of the gap). That missed our marks, but beat predicting no change between like cases. Against 24 measured levels of transition metals placed likewise, HSE06 was 0.18 eV off on average (13% of the gap). That passed our check. Against 9 measured levels in insulators, which are less surely assigned, HSE06 gave a value for 7, and was 0.54 eV off on average (8% of the insulator's calculated gap), mostly too low. That missed our marks, but beat predicting no change between like cases. Against 36 measured valence offsets at insulators, HSE06 was 0.73 eV off on average (36% of their size), mostly too low. That missed our marks, but beat predicting no change between like cases. HSE06's isotropic hyperfine couplings were a median of 22% from 9 measured ones. That missed our marks, but beat predicting no change between like cases. This stack's HSE06 barrier for holes from Al₀.₂₅Ga₀.₇₅N into amorphous Si₃N₄, at its (0001) face, is 0.83 eV (19% of the latter layer's calculated gap) under one laboratory's measurement. This stack's HSE06 barrier for electrons from Al₀.₂₅Ga₀.₇₅N into amorphous Si₃N₄, at its (0001) face, is 0.70 eV (94%) over one laboratory's measurement. At the nitride's K centre (a dangling bond on Si with three N behind it), HSE06 had the neutral's spin on that Si, as measured, at 6 of 6 sites, and the measured negative U at 2 of 6 sites (with no value at 1). The mean of its two levels was 1.22 eV too low (27% of the gap). This is no independent check. A 4×4 k-mesh moved r²SCAN's formation energies of seven defects by up to 0.03 eV (about 1%) in a stack on Si that is 12 Å wide, and a Si vacancy's by 0.18 eV (about 5%) in one of 11 Å. The search for forms had one round unless the method says two, and it can miss a lower one, above all in a glass. After one round, a harder search put some charge over 0.1 eV lower in r²SCAN in 18 of 70 random defects, by 0.55 eV on average (19% of those formation energies) and up to 1.3. After two, a third round did so in 8 of 50 others, by 0.47 eV on average (23% of those formation energies) and up to 1.0. A state with fewer than two unpaired electrons had our DFT code's light search for lower electronic states, and its standard one lowered none of 180 such states. In 139 defects, VASP's r²SCAN levels on the same structures differed by 0.02 eV on average (0.8% of the first layer's HSE06 gap). In 73 cases drawn at random, a wider search from another seed found a passivated form over 0.1 eV lower in r²SCAN for 21, by up to 3.44 eV (74% of its binding energy). In 69 cases, VASP's r²SCAN binding energy on the same structures differed by 0.03 eV on average (0.5%).", "notes": ["The lone interstitial: In HSE06's charge +1 it brings the new bond N245–H293. In HSE06's charge −1 it brings the new bonds H164–N175 and Si224–H293. In HSE06's charge 0 the defect's rebonding has left Si196 short of a bond, about 7 Å away and 0.7 Å into the amorphous Si₃N₄ from interface 2, the N face, (000-1), of Al₀.₂₅Ga₀.₇₅N under Si₃N₄. In HSE06's charge 0 the defect's rebonding has left Si224 short of a bond, about 4 Å away and 2.4 Å into the amorphous Si₃N₄ from interface 2, the N face, (000-1), of Al₀.₂₅Ga₀.₇₅N under Si₃N₄. In charge 0 an unpaired electron is centred there. A carrier on such an atom counts as staying at the defect, but the place given and the model of the images don't follow it there. In HSE06's charge −1 one of the stack's own H atoms has left its bond (N6–H164), which makes another defect. Its energy and levels include that reaction.", "In HSE06 the valence band of amorphous Si₃N₄ reaches into the gap of Al₀.₂₅Ga₀.₇₅N, to 0.69 eV, so a level or a Fermi level under that lies in that band.", "Bare: A level within about 1 eV of an edge of amorphous Si₃N₄ may be that of a carrier which the glass traps by itself, beside the defect.", "With the passivant: In HSE06's charge +3 one of the stack's own H atoms has left its bond (N151–H152), which makes another defect. Its energy and levels include that reaction.", "With the passivant: A level within about 1 eV of an edge of amorphous Si₃N₄ may be that of a carrier which the glass traps by itself, beside the defect.", "With the passivant: At a level outside the gap of Al₀.₂₅Ga₀.₇₅N, one of the two charges would in time give its carrier to those bands. It stays at the defect here, since this thin cell's gap is wider or its own atoms hold it.", "The interstitial H that some binding energies count from isn't at the named place in every charge. In HSE06 its charge −1 lies 3.3 Å into the amorphous Si₃N₄."], "conventions": "Edges, levels and orbitals count from each functional's own valence edge of Al₀.₂₅Ga₀.₇₅N, where that layer comes nearest to the bare defect, though a lone interstitial inside that layer counts from the edge at its own place. A built-in field makes that edge vary with depth, which moves any energy that changes the charge. A binding energy is what it takes to remove the passivant, and a reaction energy is negative where passivation gives energy off. An energy at an edge or at mid-gap has the Fermi level there in Al₀.₂₅Ga₀.₇₅N, and each defect in its lowest held charge. Atoms keep their numbers in the clean stack, added ones follow those, and z runs across the layers. Each near atom is at its periodic image nearest the defect, so a bond may cross the cell's edge. An IAO charge is an atom's charge in our DFT code's intrinsic atomic orbitals.", "band_edges_eV": {"HSE06": {"Al₀.₂₅Ga₀.₇₅N": {"valence": 0.0, "conduction": 3.72}, "amorphous Si₃N₄": {"valence": 0.69, "conduction": 5.13}}, "HISS": {"Al₀.₂₅Ga₀.₇₅N": {"valence": 0.0, "conduction": 4.6}, "amorphous Si₃N₄": {"valence": 0.62, "conduction": 5.89}}, "TASK": {"Al₀.₂₅Ga₀.₇₅N": {"valence": 0.0, "conduction": 3.68}, "amorphous Si₃N₄": {"valence": 0.77, "conduction": 5.28}}, "r²SCAN": {"Al₀.₂₅Ga₀.₇₅N": {"valence": 0.0, "conduction": 2.9}, "amorphous Si₃N₄": {"valence": 0.75, "conduction": 4.3}}, "G₀W₀ from HSE06, in the bulk crystal, on HSE06's scale, with no like correction to the defect's levels": {"known_error": "G₀W₀'s edges aren't shown to be better than the hybrids'. It has no vertex terms or vibrations, its gap of Si is 1.41 eV, or 26% over the 1.12 measured at room temperature, and a start from r²SCAN made seven crystals' gaps 6 to 15% narrower.", "Al₀.₂₅Ga₀.₇₅N": {"valence": -0.83, "conduction": 3.66}}}, "binding_energy_eV": {"against 2 free H atoms": {"with both in charge +3": {"HSE06": 6.33, "HISS": 6.5, "r²SCAN": 6.5}, "with both in charge +2": {"HSE06": 5.6, "HISS": 5.8, "r²SCAN": 5.69}, "with both in charge +1": {"HSE06": 5.38, "HISS": 5.68, "r²SCAN": 5.49}, "with both in charge 0": {"HSE06": 4.34, "HISS": 4.55, "r²SCAN": 4.48}, "with both in charge −1": {"HSE06": 4.46, "HISS": 4.59, "r²SCAN": 4.61}, "at the valence edge": {"HSE06": 6.33, "HISS": 6.5, "r²SCAN": 6.5}, "at mid-gap": {"HSE06": 5.38, "HISS": 5.68, "r²SCAN": 5.49}, "at the conduction edge": {"HSE06": 4.46, "HISS": 4.59, "r²SCAN": 4.61}}, "against 2 separate atoms of interstitial H, as found at one place 5.7 Å into the amorphous Si₃N₄": {"at the valence edge, where HSE06 gives that the charge +1": {"HSE06": -2.43, "r²SCAN": -1.31}, "at mid-gap, where HSE06 gives that the charge +1": {"HSE06": 0.34, "r²SCAN": 0.58}, "at the conduction edge, where HSE06 gives that the charge −1": {"HSE06": -1.93}}}, "reaction_energy_at_mid-gap_eV": {"exchanging atoms with H₂ molecules": {"HSE06": -0.85, "HISS": -1.16, "r²SCAN": -0.82}}, "effect on the gap of Al₀.₂₅Ga₀.₇₅N": {"bare, it has a deep level in the gap; with the passivant, it has a deep level in the gap": ["HSE06", "HISS", "TASK", "r²SCAN"]}, "lowest_held_charges_as_the_Fermi_level_rises_through_that_gap": {"bare": {"HSE06": ["+3", "+1", "0", "−1"], "HISS": ["+3", "+1", "0", "−1"], "TASK": ["+3", "+1", "0", "−1"], "r²SCAN": ["+3", "+1", "0", "−1"]}, "passivated": {"HSE06": ["+3", "+1", "−1"], "HISS": ["+3", "+1", "−1"], "TASK": ["+3", "+1", "−1"], "r²SCAN": ["+3", "+1", "−1"]}}, "charge_transition_levels_eV": {"bare": {"+3/+2, which are never the lowest together in HSE06": {"HSE06": 1.35, "HISS": 1.8, "TASK": 0.81, "r²SCAN": 0.69}, "+3/+1": {"HSE06": 1.03, "HISS": 1.45, "TASK": 0.48, "r²SCAN": 0.42}, "+2/+1, which are never the lowest together in HSE06": {"HSE06": 0.72, "HISS": 1.09, "TASK": 0.15, "r²SCAN": 0.15}, "+1/0": {"HSE06": 2.93, "HISS": 3.39, "TASK": 2.59, "r²SCAN": 2.34}, "0/−1": {"HSE06": 3.15, "HISS": 3.63, "TASK": 2.73, "r²SCAN": 2.56}}, "passivated": {"+3/+2, which are never the lowest together in HSE06": {"HSE06": 2.08, "HISS": 2.5, "TASK": 1.73, "r²SCAN": 1.5}, "+3/+1": {"HSE06": 1.51, "HISS": 1.86, "TASK": 0.95, "r²SCAN": 0.92}, "+2/+1, which are never the lowest together in HSE06": {"HSE06": 0.94, "HISS": 1.21, "TASK": 0.17, "r²SCAN": 0.35}, "+1/0, which are never the lowest together in HSE06": {"HSE06": 3.97, "HISS": 4.52, "TASK": 3.73, "r²SCAN": 3.35}, "+1/−1": {"HSE06": 3.5, "HISS": 4.06, "TASK": 3.14, "r²SCAN": 2.89}, "0/−1, which are never the lowest together in HSE06": {"HSE06": 3.03, "HISS": 3.59, "TASK": 2.54, "r²SCAN": 2.43}}}, "agreement_of_the_functionals": {"spread_of_the_binding_energy_at_mid-gap": "0.30 eV, or 6% of HSE06's binding energy", "all_give_the_reaction_with_the_elements_one_sign": true}, "bare_at_mid-gap_in_HSE06": [{"charge": "+1", "net_spin_moment_mu_B": 0, "atoms": [{"atom": "Si211", "bonds_angstrom": {"N276": 1.704, "N275": 1.74, "N151": 1.791}, "bond_angles_degrees": [109.9, 110.2, 116.5], "iao_charge": 1.22, "iao_charge_in_the_clean_stack": 1.47}, {"atom": "Si198", "bonds_angstrom": {"N243": 1.705, "N238": 1.723, "N262": 1.749}, "bond_angles_degrees": [103.0, 107.1, 125.3], "iao_charge": 1.24, "iao_charge_in_the_clean_stack": 1.47}, {"atom": "Ga149", "bonds_angstrom": {"N135": 1.95, "N133": 1.957, "N123": 1.973}, "bond_angles_degrees": [107.6, 109.9, 110.8], "iao_charge": 0.58, "iao_charge_in_the_clean_stack": 0.84}], "distances_across_the_defect_angstrom": {"Si198–Ga149": 2.87, "Si211–Ga149": 2.88, "Si211–Si198": 3.05}, "largest_move_of_a_host_atom_angstrom": {"within 5 Å": 0.15, "beyond": 0.04}, "localised_orbitals": [{"eV": 3.55, "spin": "both", "filling": 0.0, "share_on_the_near_atoms": 0.84, "largest_shares": {"Si211": 0.25, "Si198": 0.23, "Ga149": 0.08, "N276": 0.07}}, {"eV": 4.41, "spin": "both", "filling": 0.0, "share_on_the_near_atoms": 0.35, "largest_shares": {"Ga149": 0.09, "Si198": 0.06, "Si211": 0.04, "N135": 0.04}}], "included_correction_for_periodic_images_eV": 0.12}], "passivated_in_HSE06": [{"charge": "+3", "net_spin_moment_mu_B": 0, "atoms": [{"atom": "H293", "bonds_angstrom": {"N243": 1.031}, "iao_charge": 0.31}, {"atom": "H294", "bonds_angstrom": {"Si198": 1.51}, "iao_charge": -0.17}, {"atom": "Si211", "bonds_angstrom": {"N276": 1.655, "N151": 1.691, "N275": 1.696}, "bond_angles_degrees": [115.0, 117.8, 127.1], "iao_charge": 1.45, "iao_charge_in_the_clean_stack": 1.47}, {"atom": "Si198", "bonds_angstrom": {"H294": 1.51, "N238": 1.688, "N262": 1.722, "N243": 1.804}, "bond_angles_degrees": [103.8, 104.2, 104.4, 109.1, 115.4, 120.3], "iao_charge": 1.33, "iao_charge_in_the_clean_stack": 1.47}, {"atom": "Ga149", "bonds_angstrom": {"N133": 1.888, "N135": 1.892, "N123": 1.895}, "bond_angles_degrees": [117.6, 118.5, 119.0], "iao_charge": 0.88, "iao_charge_in_the_clean_stack": 0.84}, {"atom": "N151", "bonds_angstrom": {"Si211": 1.691, "Si208": 1.758, "Ga148": 1.979}, "bond_angles_degrees": [106.4, 125.6, 127.4], "iao_charge": -1.05, "iao_charge_in_the_clean_stack": -0.93}, {"atom": "H152", "bonds_angstrom": {"N185": 1.038}, "iao_charge": 0.31, "iao_charge_in_the_clean_stack": 0.3}], "distances_across_the_defect_angstrom": {"Si198–Ga149": 3.3, "Si211–Si198": 3.54, "Si211–Ga149": 3.67}, "new_bonds_angstrom": {"H152–N185": 1.04, "Si198–H294": 1.51, "N243–H293": 1.03}, "broken_bonds_angstrom": {"N151–H152": 1.74}, "largest_move_of_a_host_atom_angstrom": {"within 5 Å": 0.56, "beyond": 0.27}, "localised_orbitals": [{"eV": 3.51, "spin": "both", "filling": 0.0, "share_on_the_near_atoms": 0.39, "largest_shares": {"H294": 0.08, "Ga149": 0.08, "N135": 0.06, "N123": 0.04}}, {"eV": 3.69, "spin": "both", "filling": 0.0, "share_on_the_near_atoms": 0.62, "largest_shares": {"Si211": 0.23, "H294": 0.11, "N276": 0.07, "N151": 0.06}}, {"eV": 3.99, "spin": "both", "filling": 0.0, "share_on_the_near_atoms": 0.35, "largest_shares": {"Ga149": 0.08, "H294": 0.06, "Si201": 0.06, "H160": 0.04}}], "included_correction_for_periodic_images_eV": 1.0}, {"charge": "+2", "net_spin_moment_mu_B": 1, "atoms": [{"atom": "H293", "bonds_angstrom": {"N290": 1.044}, "iao_charge": 0.31}, {"atom": "H294", "bonds_angstrom": {"Si211": 1.519}, "iao_charge": -0.16}, {"atom": "Si211", "bonds_angstrom": {"H294": 1.519, "N276": 1.699, "N275": 1.727, "N151": 1.807}, "bond_angles_degrees": [100.8, 101.7, 108.0, 110.1, 111.1, 122.4], "iao_charge": 1.29, "iao_charge_in_the_clean_stack": 1.47}, {"atom": "Si198", "bonds_angstrom": {"N238": 1.712, "N243": 1.737, "N262": 1.762}, "bond_angles_degrees": [106.6, 106.8, 120.3], "iao_charge": 1.18, "iao_charge_in_the_clean_stack": 1.47}, {"atom": "Ga149", "bonds_angstrom": {"N135": 1.911, "N133": 1.913, "N123": 1.946}, "bond_angles_degrees": [112.7, 112.7, 117.3], "iao_charge": 0.77, "iao_charge_in_the_clean_stack": 0.84}], "distances_across_the_defect_angstrom": {"Si198–Ga149": 2.98, "Si211–Ga149": 3.25, "Si211–Si198": 3.31}, "new_bonds_angstrom": {"Si211–H294": 1.52, "N290–H293": 1.04}, "largest_move_of_a_host_atom_angstrom": {"within 5 Å": 0.26, "beyond": 0.09}, "hirshfeld_spins": {"Si198": 0.36, "Ga149": 0.11, "Si211": 0.08, "N243": 0.07}, "hyperfine_couplings_MHz": [{"atom": "Si198", "isotope": "Si-29", "isotropic": -523.8, "principal_values": [-611.2, -480.6, -479.4]}, {"atom": "Si211", "isotope": "Si-29", "isotropic": -125.8, "principal_values": [-151.1, -113.4, -113.0]}, {"atom": "Ga149", "isotope": "Ga-69", "isotropic": 76.6, "principal_values": [53.5, 55.4, 120.9]}, {"atom": "H294", "isotope": "H-1", "isotropic": 58.4, "principal_values": [42.2, 44.6, 88.2]}], "localised_orbitals": [{"eV": 0.73, "spin": "up", "filling": 1.0, "share_on_the_near_atoms": 0.82, "largest_shares": {"Si198": 0.28, "H294": 0.14, "N243": 0.08, "Ga149": 0.07}}, {"eV": 2.74, "spin": "down", "filling": 0.0, "share_on_the_near_atoms": 0.79, "largest_shares": {"Si198": 0.24, "H294": 0.15, "Ga149": 0.13, "N133": 0.07}}, {"eV": 4.19, "spin": "up", "filling": 0.0, "share_on_the_near_atoms": 0.36, "largest_shares": {"Ga149": 0.09, "H294": 0.07, "Si198": 0.04, "Si201": 0.04}}, {"eV": 4.57, "spin": "down", "filling": 0.0, "share_on_the_near_atoms": 0.54, "largest_shares": {"Ga149": 0.13, "H294": 0.11, "Si198": 0.08, "N123": 0.04}}], "included_correction_for_periodic_images_eV": 0.46}, {"charge": "+1", "net_spin_moment_mu_B": 0, "atoms": [{"atom": "H293", "bonds_angstrom": {"Si211": 1.468}, "iao_charge": -0.19}, {"atom": "H294", "bonds_angstrom": {"Si198": 1.506}, "iao_charge": -0.2}, {"atom": "Si211", "bonds_angstrom": {"H293": 1.468, "N276": 1.702, "N275": 1.741, "N151": 1.807}, "bond_angles_degrees": [102.7, 103.0, 105.1, 109.8, 110.8, 123.1], "iao_charge": 1.29, "iao_charge_in_the_clean_stack": 1.47}, {"atom": "Si198", "bonds_angstrom": {"H294": 1.506, "N238": 1.696, "N243": 1.709, "N262": 1.753}, "bond_angles_degrees": [95.6, 105.2, 109.3, 110.7, 114.1, 119.2], "iao_charge": 1.33, "iao_charge_in_the_clean_stack": 1.47}, {"atom": "Ga149", "bonds_angstrom": {"N133": 1.902, "N135": 1.907, "N123": 1.926}, "bond_angles_degrees": [114.9, 115.2, 117.9], "iao_charge": 0.87, "iao_charge_in_the_clean_stack": 0.84}], "distances_across_the_defect_angstrom": {"Si198–Ga149": 3.12, "Si211–Ga149": 3.34, "Si211–Si198": 3.42}, "new_bonds_angstrom": {"Si198–H294": 1.51, "Si211–H293": 1.47}, "largest_move_of_a_host_atom_angstrom": {"within 5 Å": 0.32, "beyond": 0.05}, "localised_orbitals": [{"eV": 4.62, "spin": "both", "filling": 0.0, "share_on_the_near_atoms": 0.43, "largest_shares": {"Ga149": 0.12, "Si201": 0.08, "H293": 0.06, "H294": 0.05}}], "included_correction_for_periodic_images_eV": 0.11, "near_atoms_angstrom": {"H293": [0.77, -0.36, 0.03], "H294": [-0.74, 0.38, -0.4], "Si198": [-1.66, -0.53, 0.37], "Ga149": [0.17, -0.17, -2.13], "Si211": [1.65, -1.38, 0.61], "N262": [-0.15, 2.05], "N243": [-1.62, -2.16, -0.14], "N135": [0.66, 1.67, -2.31], "N275": [1.25, -1.32, 2.31], "N151": [1.0, -2.91, -0.11], "N238": [-3.09, 0.22, -0.14], "H156": [-0.58, 2.95, 0.79], "N133": [-1.58, -0.69, -2.67], "Si225": [-0.06, -0.5, 3.14], "N242": [0.77, 2.57, 1.96], "N123": [1.57, -1.42, -2.57], "N276": [3.2, -1.03, 0.01], "N240": [3.1, 1.69, 0.25], "Ga150": [-0.78, 2.96, -1.8], "Ga147": [-2.96, 0.53, -2.03], "N155": [-1.32, 3.43, 0.23]}}, {"charge": "0", "net_spin_moment_mu_B": 1, "atoms": [{"atom": "H293", "bonds_angstrom": {"Si211": 1.455}, "iao_charge": -0.15}, {"atom": "H294", "bonds_angstrom": {"Si198": 1.487}, "iao_charge": -0.18}, {"atom": "Si211", "bonds_angstrom": {"H293": 1.455, "N276": 1.714, "N275": 1.755, "N151": 1.817}, "bond_angles_degrees": [94.8, 107.3, 108.8, 110.8, 112.4, 122.2], "iao_charge": 1.24, "iao_charge_in_the_clean_stack": 1.47}, {"atom": "Si198", "bonds_angstrom": {"H294": 1.487, "N238": 1.711, "N243": 1.722, "N262": 1.763}, "bond_angles_degrees": [95.3, 105.2, 108.2, 109.7, 117.4, 118.7], "iao_charge": 1.29, "iao_charge_in_the_clean_stack": 1.47}, {"atom": "Ga149", "bonds_angstrom": {"N135": 1.995, "N133": 1.999, "N123": 2.018}, "bond_angles_degrees": [109.4, 111.4, 113.1], "iao_charge": 0.53, "iao_charge_in_the_clean_stack": 0.84}], "distances_across_the_defect_angstrom": {"Si198–Ga149": 3.05, "Si211–Ga149": 3.12, "Si211–Si198": 3.32}, "new_bonds_angstrom": {"Si198–H294": 1.49, "Si211–H293": 1.46}, "largest_move_of_a_host_atom_angstrom": {"within 5 Å": 0.27, "beyond": 0.05}, "hirshfeld_spins": {"Ga149": 0.35, "N123": 0.1, "Si211": 0.06, "N135": 0.06}, "hyperfine_couplings_MHz": [{"atom": "Ga149", "isotope": "Ga-69", "isotropic": 3509.0, "principal_values": [3425.4, 3430.1, 3671.5]}, {"atom": "Si198", "isotope": "Si-29", "isotropic": -72.0, "principal_values": [-82.6, -67.2, -66.2]}, {"atom": "N123", "isotope": "N-14", "isotropic": 59.9, "principal_values": [55.2, 55.4, 69.2]}, {"atom": "N135", "isotope": "N-14", "isotropic": 42.8, "principal_values": [40.0, 40.1, 48.1]}], "localised_orbitals": [{"eV": 3.35, "spin": "up", "filling": 1.0, "share_on_the_near_atoms": 0.84, "largest_shares": {"Ga149": 0.31, "H293": 0.12, "N123": 0.11, "H294": 0.07}}, {"eV": 5.13, "spin": "down", "filling": 0.0, "share_on_the_near_atoms": 0.46, "largest_shares": {"Ga149": 0.14, "H293": 0.06, "N123": 0.04, "H294": 0.04}}], "included_correction_for_periodic_images_eV": 0.0}, {"charge": "−1", "net_spin_moment_mu_B": 0, "atoms": [{"atom": "H293", "bonds_angstrom": {"Si211": 1.459}, "iao_charge": -0.16}, {"atom": "H294", "bonds_angstrom": {"Ga142": 1.661}, "iao_charge": -0.23}, {"atom": "Si211", "bonds_angstrom": {"H293": 1.459, "N276": 1.702, "N275": 1.737, "N151": 1.835}, "bond_angles_degrees": [98.1, 106.0, 106.9, 109.4, 111.2, 124.5], "iao_charge": 1.25, "iao_charge_in_the_clean_stack": 1.47}, {"atom": "Si198", "bonds_angstrom": {"N238": 1.734, "N243": 1.762, "N262": 1.843, "Ga149": 2.506}, "bond_angles_degrees": [96.0, 101.7, 105.0, 105.2, 113.2, 133.1], "iao_charge": 1.07, "iao_charge_in_the_clean_stack": 1.47}, {"atom": "Ga149", "bonds_angstrom": {"N135": 1.938, "N133": 1.977, "N123": 2.067, "Si198": 2.506}, "bond_angles_degrees": [80.9, 101.3, 106.5, 111.4, 125.3, 126.9], "iao_charge": 0.54, "iao_charge_in_the_clean_stack": 0.84}], "distances_across_the_defect_angstrom": {"Si198–Ga149": 2.51, "Si211–Ga149": 3.26, "Si211–Si198": 3.3}, "new_bonds_angstrom": {"Ga142–H294": 1.66, "Ga149–Si198": 2.51, "Si211–H293": 1.46}, "largest_move_of_a_host_atom_angstrom": {"within 5 Å": 0.36, "beyond": 0.12}, "localised_orbitals": [{"eV": 1.04, "spin": "both", "filling": 1.0, "share_on_the_near_atoms": 0.76, "largest_shares": {"H294": 0.31, "N240": 0.13, "N135": 0.11, "H159": 0.06}}, {"eV": 1.59, "spin": "both", "filling": 1.0, "share_on_the_near_atoms": 0.72, "largest_shares": {"Si198": 0.21, "Ga149": 0.15, "N243": 0.12, "H293": 0.1}}], "included_correction_for_periodic_images_eV": 0.1}], "hydrogen's_vibrations_in_r²SCAN": {"charge": "+1", "stretches_with_only_that_bond's_atoms_moving_per_cm": [{"bond": "Si198–H294", "length_angstrom": 1.506, "with_H": {"harmonic": 2024, "anharmonic_fundamental": 1954}, "with_D": {"harmonic": 1456, "anharmonic_fundamental": 1419}}], "harmonic_modes_of_its_H_with_all_other_atoms_held_per_cm": [746, 837, 952, 1063, 1993, 2322], "their_zero_point_energy_eV": {"H": 0.491, "D": 0.347}}, "higher_forms_with_the_passivant": {"charge +3": {"HSE06": [{"eV_higher": 0.1, "net_spin_moment_mu_B": 0, "new_bonds_angstrom": {"Si198–H294": 1.54, "Si211–N286": 2.04, "N290–H293": 1.04}}], "r²SCAN": [{"eV_higher": 0.11, "net_spin_moment_mu_B": 0, "new_bonds_angstrom": {"H152–N185": 1.05, "Si198–H294": 1.55, "N290–H293": 1.05}, "broken_bonds_angstrom": {"N151–H152": 1.66}}, {"eV_higher": 0.17, "net_spin_moment_mu_B": 0, "new_bonds_angstrom": {"Si198–H294": 1.55, "Si211–N286": 2.07, "N290–H293": 1.04}}, {"eV_higher": 0.42, "net_spin_moment_mu_B": 0, "new_bonds_angstrom": {"H160–Si201": 1.84, "Si198–H293": 1.53, "Si211–N286": 2.03, "N238–H294": 1.02}}, {"eV_higher": 0.5, "net_spin_moment_mu_B": 0, "new_bonds_angstrom": {"N275–H293": 1.03, "N276–H294": 1.05}}, {"eV_higher": 0.79, "net_spin_moment_mu_B": 0, "new_bonds_angstrom": {"N243–H293": 1.04, "N275–H294": 1.04}}, {"eV_higher": 0.83, "net_spin_moment_mu_B": 0, "new_bonds_angstrom": {"Si198–H294": 1.57, "Si211–N286": 1.91, "N276–H293": 1.03}}, {"eV_higher": 0.97, "net_spin_moment_mu_B": 0, "new_bonds_angstrom": {"Ga149–Si198": 2.59, "H152–N185": 1.05, "H160–Si201": 1.84, "N243–H294": 1.03, "N262–H293": 1.05}, "broken_bonds_angstrom": {"N151–H152": 1.67}}, {"eV_higher": 1.17, "net_spin_moment_mu_B": 0, "new_bonds_angstrom": {"Ga149–Si198": 2.52, "H160–Si201": 1.84, "Si211–N286": 2.05, "N243–H293": 1.03, "N262–H294": 1.05}}]}, "charge +2": {"HSE06": [{"eV_higher": 0.03, "net_spin_moment_mu_B": 1, "new_bonds_angstrom": {"Ga149–Si198": 2.63, "N238–H294": 1.02, "N276–H293": 1.05}}], "r²SCAN": [{"eV_higher": 0.07, "net_spin_moment_mu_B": 1, "new_bonds_angstrom": {"Ga149–Si198": 2.61, "N238–H294": 1.02, "N276–H293": 1.05}}, {"eV_higher": 0.11, "net_spin_moment_mu_B": 1, "new_bonds_angstrom": {"Si198–H294": 1.51, "N290–H293": 1.05}}, {"eV_higher": 0.17, "net_spin_moment_mu_B": 1, "new_bonds_angstrom": {"Si198–H294": 1.48, "N243–H293": 1.04}}, {"eV_higher": 0.23, "net_spin_moment_mu_B": 1, "new_bonds_angstrom": {"H152–N185": 1.08, "Si198–H294": 1.48, "N243–H293": 1.03}, "broken_bonds_angstrom": {"N151–H152": 1.59}}, {"eV_higher": 0.3, "net_spin_moment_mu_B": 1, "new_bonds_angstrom": {"Ga149–Si211": 2.66, "N275–H293": 1.03, "N276–H294": 1.05}}, {"eV_higher": 0.58, "net_spin_moment_mu_B": 1, "new_bonds_angstrom": {"Ga149–Si198": 2.6, "N243–H293": 1.03, "N275–H294": 1.04}}, {"eV_higher": 0.91, "net_spin_moment_mu_B": 1, "new_bonds_angstrom": {"Ga149–Si198": 2.51, "N243–H294": 1.03, "N262–H293": 1.05}}]}, "charge +1": {"r²SCAN": [{"eV_higher": 0.42, "net_spin_moment_mu_B": 0, "new_bonds_angstrom": {"Ga149–Si198": 2.52, "Si211–H294": 1.46, "N243–H293": 1.03}}, {"eV_higher": 0.74, "net_spin_moment_mu_B": 0, "new_bonds_angstrom": {"Ga149–Si198": 2.51, "Si211–H294": 1.46, "N290–H293": 1.06}}, {"eV_higher": 0.86, "net_spin_moment_mu_B": 0, "new_bonds_angstrom": {"Ga149–Si211": 2.65, "Si198–H294": 1.49, "N243–H293": 1.03}}, {"eV_higher": 0.98, "net_spin_moment_mu_B": 0, "new_bonds_angstrom": {"Ga149–Si198": 2.49, "Si211–H293": 1.46, "N238–H294": 1.02}}, {"eV_higher": 1.14, "net_spin_moment_mu_B": 0, "new_bonds_angstrom": {"Ga149–Si198": 2.42, "Si198–Si211": 2.34, "Si215–N238": 1.78, "N243–H293": 1.03, "N276–H294": 1.06}, "broken_bonds_angstrom": {"Si198–N238": 2.72, "Si215–N278": 2.98}}, {"eV_higher": 2.05, "net_spin_moment_mu_B": 0, "new_bonds_angstrom": {"Ga149–Si198": 2.41, "Si198–Si211": 2.36, "Si215–N238": 1.78, "N275–H294": 1.04, "N276–H293": 1.06}, "broken_bonds_angstrom": {"Si198–N238": 2.7, "Si215–N278": 2.99}}, {"eV_higher": 2.34, "net_spin_moment_mu_B": 0, "new_bonds_angstrom": {"Ga149–Si198": 2.4, "Si198–Si211": 2.33, "Si215–N238": 1.78, "N243–H294": 1.03, "N262–H293": 1.05}, "broken_bonds_angstrom": {"Si198–N238": 2.81, "Si215–N278": 2.97}}, {"eV_higher": 2.72, "net_spin_moment_mu_B": 0, "new_bonds_angstrom": {"Ga149–Si198": 2.46, "Si198–Si211": 2.31, "Si215–N238": 1.88, "N238–H294": 1.05, "N275–H293": 1.03}, "broken_bonds_angstrom": {"Si198–N238": 2.99, "Si215–N278": 2.82}}]}, "charge 0": {"r²SCAN": [{"eV_higher": 0.57, "net_spin_moment_mu_B": 1, "new_bonds_angstrom": {"Ga150–H294": 1.73, "Si211–H293": 1.51}}]}, "charge −1": {"HSE06": [{"eV_higher": 0.1, "net_spin_moment_mu_B": 0, "new_bonds_angstrom": {"Ga142–H294": 1.64, "Ga149–Si198": 2.49, "H156–N242": 1.02, "Si211–H293": 1.46}, "broken_bonds_angstrom": {"Ga142–N240": 2.38, "N155–H156": 2.19}}], "r²SCAN": [{"eV_higher": 0.09, "net_spin_moment_mu_B": 0, "new_bonds_angstrom": {"Ga142–H294": 1.63, "Ga149–Si198": 2.49, "H156–N242": 1.02, "Si211–H293": 1.46}, "broken_bonds_angstrom": {"N155–H156": 2.19}}, {"eV_higher": 0.33, "net_spin_moment_mu_B": 0, "new_bonds_angstrom": {"Ga149–Si198": 2.52, "Ga150–H294": 1.58, "Si211–H293": 1.46}, "broken_bonds_angstrom": {"Ga150–N155": 2.56}}, {"eV_higher": 0.62, "net_spin_moment_mu_B": 0, "new_bonds_angstrom": {"Ga149–Si211": 2.53, "Si198–H294": 1.5, "Si211–H293": 1.53}}]}}, "run_times": ["r²SCAN relaxation in our DFT code, 59 runs (291 to 293 atoms): 58 to 927 s each on 16 vCPUs (AMD EPYC, AMD EPYC 9755, Intel Xeon, Intel Xeon 6975P-C).", "search of the defect's forms with the learned potential PET-MAD, 6 runs (291 to 293 atoms): 190 to 636 s each on 16 vCPUs (AMD EPYC, Intel Xeon).", "r²SCAN single point with a search for lower states in our DFT code, 10 runs (291 to 293 atoms): 137 to 356 s each on 16 vCPUs (AMD EPYC, Intel Xeon, Intel Xeon 6975P-C).", "r²SCAN rough single points on the proposed forms in our DFT code, 13 runs (291 to 293 atoms): 73 to 374 s each on 16 vCPUs (AMD EPYC, AMD EPYC 9755, Intel Xeon).", "relaxations with a learned potential, and not DFT, 31 runs (291 to 293 atoms): 5 to 20 s each on one shared H100.", "HSE06 relaxation in our DFT code, 6 runs (291 to 293 atoms): 342 to 608 s each on 16 vCPUs (AMD EPYC, AMD EPYC 9755, Intel Xeon 6975P-C).", "HSE06 single point with a search for lower states in our DFT code, 5 runs (291 to 292 atoms): 37 to 100 s each on one H200.", "HSE06 relaxation in our DFT code, 4 runs (291 atoms): 17 to 34 s each on one H200.", "HSE06 single point with a search for lower states in our DFT code, 7 runs (291 to 293 atoms): 36 to 63 s each on one H100.", "HISS single point with a search for lower states in our DFT code, 8 runs (291 to 293 atoms): 51 to 83 s each on one H100.", "HISS single point with a search for lower states in our DFT code, 3 runs (291 to 292 atoms): 49 to 59 s each on one H200.", "TASK single point with a search for lower states in our DFT code, 6 runs (291 to 292 atoms): 134 to 431 s each on 16 vCPUs (AMD EPYC).", "r²SCAN relaxation in our DFT code, 62 runs (292 to 293 atoms): 11 to 37 s each on one H100.", "r²SCAN single point with a search for lower states in our DFT code, 8 runs (293 atoms): 12 to 20 s each on one H100.", "HSE06 relaxation in our DFT code, 11 runs (293 atoms): 17 to 36 s each on one H100.", "TASK single point with a search for lower states in our DFT code, 5 runs (293 atoms): 13 to 16 s each on one H100.", "r²SCAN displacements of hydrogen in our DFT code (293 atoms): 900 s on 16 vCPUs (AMD EPYC 9755).", "HSE06 relaxation in our DFT code (293 atoms): 917 s on 32 vCPUs (Intel Xeon).", "HSE06 single point with a search for lower states in our DFT code, 3 runs (293 atoms): 617 to 1,173 s each on 32 vCPUs (AMD EPYC, AMD EPYC 9755, Intel Xeon)."]}